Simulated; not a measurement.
{"property": "capture of carriers at a defect's level", "host": "fluorite CaF₂", "formula": "CaF2", "space_group": "Fm-3m", "defect": "Y on a site of Ca", "symbol": "Y_Ca", "level": "(0/-1)", "method": "Every value is calculated by DFT, and not measured, in our plane-wave PAW DFT code. Each is under its method's name: the screened hybrid HSE06; DD-r²SCAN, which is r²SCAN with a share of 1/ε∞ = 0.456 of unscreened exact exchange; the middle-range hybrid HISS; or plain r²SCAN, whose gap is too narrow. The cell has 120 sites, on r²SCAN's lattice, with one mean-value k-point and smooth cutoffs centred on 510 eV (HSE06 and HISS) and 570 eV (DD-r²SCAN and r²SCAN). Each charge's start came from a search of many sites, shapes and spins in r²SCAN and HSE06, on an earlier build. HSE06 relaxed those starts. To find two states that a downhill path joins, one charge's structure is then given the other charge and relaxed. Each method relaxed both states at those spins, and followed each along the line through the minima, with closed shells kept unpolarised. Lower electronic states were searched for at both minima's structures, and not at the other points. The points take a looser SCF tolerance than the default, which moved a test's energy by under 0.2 meV. Where the carrier leaves its orbital on the defect, the difference of the two curves is extended as a straight line. Levels have Kumagai and Oba's correction (Phys. Rev. B 89, 195205), and count from that method's own band edges. The ions beyond the cell are added, as a second vibration that a point charge displaces, to the relaxation energies, Huang–Rhys factors, light, barriers and cross-sections. Cross-sections follow Alkauskas, Yan and Van de Walle (Phys. Rev. B 90, 075202), on each method's anharmonic curves. All take HSE06's electron–phonon coupling with the bands within 26 meV of the edge, uncorrected for the cell's charge, and a point charge's Sommerfeld factor at HSE06's harmonic mean mass. That analysis is by our own code. There is no spin–orbit coupling, dispersion term, vibrational entropy or narrowing of the gap by vibrations.", "lab_check": {"result": "This kind missed most of the marks that were set before it was compared with measurements. Only its levels passed. The figures are HSE06's, mostly for Si, Ge and GaN, and no gate oxide or silicon nitride was checked.", "levels": "Passed in HSE06 and DD-r²SCAN, and missed in the other two. 55 of 57 were found, and missed by 0.13 eV on average (10% of the gap), and by up to 0.67. DD-r²SCAN's missed by 0.13, HISS's by 0.18 and r²SCAN's by 0.28. Differences within a host missed by 0.14 eV, which is 90% of their mean size, though those over 0.2 eV had the right sign in 93% of pairs. The only three in oxides (Ga₂O₃ and ZnO) were all about 0.4 eV too shallow (34 to 71% of their depth). HSE06's gaps of GaN and AlN are 8% too narrow, and the other hybrids' 5 to 16% too wide. Oxides' gaps may be further off.", "relaxation_energies": "Missed. 20 were too large by 0.17 eV on average (53% of the measured mean), as an offset and not a factor, and the other hybrids' were larger still. In GaN about 0.07 eV of that comes from how the measured ones are defined. Changes within a host were good to 28%, and those over 0.1 eV had the right sign in 96% of pairs. Ten phonon energies were 37% too low, largely as they leave out the ions beyond the cell.", "light": "Missed. All 16 energies were too low, by 0.45 eV on average (17%; DD-r²SCAN's missed by 12% and HISS's by 11%) and by up to 1.3 in ZnO, though changes over 0.2 eV within a host all had the right sign. Ten widths in GaN were within 11% on average, but their order was unreliable.", "cross_sections": "Missed badly. 30 of 44 got a value. The 16 that release under three times their relaxation energy were off by a median factor of 10, and by up to 10⁵. The other 14 were off by a median factor of about 6,000, and by up to 10¹⁰ or more, nearly all too low, as were all 7 at attractive centres.", "barriers": "Missed. The cross-sections' own had a value for only 11, which missed by 0.02 eV on average, or as much as their size. Of the 16 classical barriers on the curves, 8 were under 0.1 eV, and the rest were 0.12 to 2.3 eV. So a high barrier or a small cross-section here doesn't show that the real capture is slow."}, "known_error": "A random sample, of 69 levels of 25 defects, was repeated in HSE06 in a cell about twice as large, at one k-point. In gaps over 2 eV the levels moved by 0.3% of the gap on average, the relaxation energies by 1.5% of their mean and the barriers by 5% of theirs. In narrower gaps those were 1.3%, 7% and 27%, the last mostly in a few cases. Cross-sections typically moved under twofold, but at worst by over 10⁵ (in Ge). By the later, fuller set of those repeats, about one in nine distances between the minima, and one in seven Huang–Rhys factors, moved by 10% or more. Searching 26 crossings in all coordinates changed their barriers by about 20% of their mean, and lowered 5 by over 0.1 eV. In a small cell, VASP's HSE06 repeated 172 sums of the two relaxation energies to 0.3% of their mean in the wider gaps, and to 0.5% in the narrower. In one more it ended in another electronic state, and was 55% higher. A barrier that rests on an extended curve is rough. Searching 61 defects again, with three times the random moves, found a lower state at 7 of their 183 stable charges (4%).", "definitions": "Q is the mass-weighted distance along the straight line from the higher charge's minimum (x = 0) to the lower's (x = 1). A charge's relaxation energy is its energy at the other's structure above its own minimum. Its phonon energy is from the cell's curvature along Q about that minimum, and its Huang–Rhys factor counts the phonons in its relaxation. A barrier on the curves is the least classical energy at which the two states meet, with the carrier at its band's edge. Tunnelling or a crossing off the line can make a real activation energy far lower, and a repulsive centre's field adds to it. Marcus's is (released − λ)²/4λ, for the mean relaxation energy λ, where the two are within twofold. A capture is inverted if it releases more than the final charge's relaxation energy. Light's energies are vertical ones, between the level and that band's edge. They're given where they lie in the gap and both charges keep the carrier on the defect, and don't show that it glows. A width is at half height, for a Gaussian. It takes one vibration along the line for all those in the cell, and so is narrower than they would give wherever soft and stiff ones both take part. A cross-section is for direct capture by many phonons alone, into one final structure, and is the coefficient over √(3kT/m), with the density-of-states mass. It leaves out capture through excited or hydrogen-like states, other vibrations, Auger capture and light, so a real one can be far larger. The carrier is taken to be in its band, though many oxides trap holes by themselves. A host's atom between the sites, with an empty site beside it, has sometimes just swung aside by about 1 Å, with its bonds whole. A small v is a vacancy.", "notes_with_values_in_HSE06_unless_they_name_another_method": ["Some of these results are doubtful; see the notes after them."], "band_gap_eV": {"HSE06": 9.44, "DD-r²SCAN": 12.76, "HISS": 10.6, "r²SCAN": 8.03}, "level_above_valence_band_eV": {"HSE06": 9.52, "DD-r²SCAN": 12.17, "HISS": 10.61, "r²SCAN": 8.36}, "distance_between_the_minima_u½Å": {"HSE06": 2.41, "DD-r²SCAN": 2.6, "HISS": 2.54, "r²SCAN": 2.22}, "longest_move_of_an_atom_Å": {"HSE06": 0.12, "DD-r²SCAN": 0.13, "HISS": 0.13, "r²SCAN": 0.11}, "part_of_each_relaxation_energy_from_ions_beyond_the_cell_eV": 0.56, "states": [{"charge": 0, "net_spin_μB": 1, "structure_in_HSE06": "One Y lies on an 8-fold site of Ca, with 8 F at 2.30 to 2.39 Å.", "relaxation_energy_eV": {"HSE06": 1.48, "DD-r²SCAN": 1.62, "HISS": 1.56, "r²SCAN": 1.33}, "phonon_energy_meV": {"HSE06": 34, "DD-r²SCAN": 33, "HISS": 33, "r²SCAN": 34}, "Huang_Rhys_factor": {"HSE06": 36.0, "DD-r²SCAN": 41.0, "HISS": 40.0, "r²SCAN": 32.0}}, {"charge": -1, "net_spin_μB": 0, "structure_in_HSE06": "One Y lies on an 8-fold site of Ca, with 8 F at 2.28 to 2.49 Å.", "relaxation_is_a_rough_one_from_an_extended_curve_in": "HSE06, DD-r²SCAN, HISS and r²SCAN", "relaxation_energy_eV": {"HSE06": 1.13, "DD-r²SCAN": 1.44, "HISS": 1.27, "r²SCAN": 1.05}, "phonon_energy_meV": {"HSE06": 35, "DD-r²SCAN": 38, "HISS": 36, "r²SCAN": 32}, "Huang_Rhys_factor": {"HSE06": 26.0, "DD-r²SCAN": 33.0, "HISS": 29.0, "r²SCAN": 25.0}}], "electron_capture": {"reaction": "Y_Ca(0) + e⁻ → Y_Ca(-1)", "centre": "neutral", "energy_released_eV": {"HSE06": -0.08, "DD-r²SCAN": 0.59, "HISS": -0.01, "r²SCAN": -0.33}, "Marcus's_barrier_eV": {"HSE06": 0.37, "DD-r²SCAN": 0.14, "HISS": 0.36, "r²SCAN": 0.49}, "absorbed_light_that_frees_the_carrier_eV": {"HSE06": 1.4, "DD-r²SCAN": 2.21, "HISS": 1.54, "r²SCAN": 1.0}, "direct_multiphonon_cross_section_at_300_K_cm²": {"HSE06": 5.8e-20, "DD-r²SCAN": 8e-16, "HISS": 6.9e-20, "r²SCAN": 5.1e-22}, "its_range_among_the_hybrids_in_decades": 4.1, "in_HSE06": {"coupling_eV_per_u½Å": 0.14, "coupling_taken_at": "Y_Ca(-1)", "Sommerfeld_factor_at_300_K": 1.0, "coefficient_at_300_K_cm³_per_s": 9.1e-13, "cross_section_cm²": {"150 K": 3.4e-24, "450 K": 3e-18}, "its_activation_energy_near_300_K_eV": 0.3}}, "hole_capture": {"reaction": "Y_Ca(-1) + h⁺ → Y_Ca(0)", "centre": "attractive", "energy_released_eV": {"HSE06": 9.52, "DD-r²SCAN": 12.17, "HISS": 10.61, "r²SCAN": 8.36}, "barrier_on_the_curves_eV": {"HSE06": "over 2.5", "DD-r²SCAN": "over 2.5", "HISS": "over 2.5", "r²SCAN": "over 2.5"}, "Marcus's_barrier_eV": {"HSE06": "over 2.5", "DD-r²SCAN": "over 2.5", "HISS": "over 2.5", "r²SCAN": "over 2.5"}, "emitted_light_eV": {"HSE06": 8.04, "DD-r²SCAN": 10.55, "HISS": 9.06, "r²SCAN": 7.03}, "its_width_at_0_K_eV": {"HSE06": 0.63, "DD-r²SCAN": 0.64, "HISS": 0.63, "r²SCAN": 0.61}, "doubts_on_the_cross_section": "In HSE06 the capture releases over three times its relaxation energy, where one vibration gives far too little, and other routes usually take over. The coupling along the line is very weak, as it is where symmetry forbids it, so other vibrations, or a band just past the edge, may carry the capture. An attractive centre often captures much faster through its hydrogen-like states.", "direct_multiphonon_cross_section_at_300_K_cm²": {"HSE06": "under 1e-24", "DD-r²SCAN": "under 1e-24", "HISS": "under 1e-24", "r²SCAN": "under 1e-24"}, "in_HSE06": {"coupling_eV_per_u½Å": 0.0006, "coupling_taken_at": "Y_Ca(-1)", "Sommerfeld_factor_at_300_K": 31.0}}, "agreement_between_methods": {"the_level_lies": {"outside the gap": "HSE06, HISS and r²SCAN", "in the gap's upper half": "DD-r²SCAN"}, "the_lower_barrier_on_the_curves_is": {"the electron's": "HSE06, DD-r²SCAN, HISS and r²SCAN"}, "the_electron's_capture_is": {"not inverted": "HSE06, DD-r²SCAN, HISS and r²SCAN"}, "the_hole's_capture_is": {"inverted": "HSE06, DD-r²SCAN, HISS and r²SCAN"}, "range_of_λ_among_the_hybrids_as_percent_of_its_mean": 16}, "atoms_in_HSE06": {"orbital_that_takes_the_carrier": "By Löwdin's projections at x = 0.5 and one k-point, which can make like atoms differ, it has 45% on Y1 (mostly d), 8% on Ca2 (mostly d), 8% on Ca1 (mostly d), 8% on Ca4 (mostly d), 8% on Ca3 (mostly d) and 6% on Ca5 (mostly d), and 5% on the half of the atoms that is furthest from the defect.", "bonds_and_near_distances_that_change_most_Å_from_0_to_-1": ["F7–Y1 2.392 → 2.489", "F6–Y1 2.392 → 2.489", "F8–Y1 2.394 → 2.489", "F5–Y1 2.390 → 2.484", "Ca1–F10 2.375 → 2.466", "Ca2–F9 2.390 → 2.477"], "columns": "atom | place at x = 0, in Å from the defect's middle | move to x = 1, in Å | moments at x = 0 and 1, in μB | Bader charges likewise", "nearest_atoms": ["Y1 | 0.00 0.00 0.00 | 0.00 0.11 0.00 | 0.41 0.00 | 1.92 1.45", "F1 | -1.43 1.11 -1.43 | -0.04 -0.07 -0.04 | 0.04 0.00 | -0.87 -0.87", "F2 | -1.43 1.11 1.43 | -0.04 -0.07 0.04 | 0.04 0.00 | -0.87 -0.87", "F3 | 1.43 1.11 -1.43 | 0.05 -0.07 -0.04 | 0.04 0.00 | -0.87 -0.87", "F4 | 1.43 1.11 1.43 | 0.04 -0.07 0.04 | 0.04 0.00 | -0.87 -0.87", "F5 | 1.34 -1.46 -1.33 | 0.01 -0.03 -0.01 | 0.01 0.00 | -0.86 -0.86", "F6 | 1.33 -1.46 1.34 | 0.01 -0.03 0.01 | 0.01 0.00 | -0.86 -0.86", "F7 | -1.34 -1.47 1.34 | -0.01 -0.02 0.01 | 0.01 0.00 | -0.86 -0.86", "F8 | -1.34 -1.47 -1.34 | -0.01 -0.02 -0.01 | 0.01 0.00 | -0.86 -0.86", "Ca1 | -2.68 2.56 0.00 | 0.12 0.00 0.00 | 0.07 0.00 | 1.70 1.64", "Ca2 | 2.68 2.57 0.00 | -0.12 0.00 0.00 | 0.07 0.00 | 1.70 1.64", "Ca3 | 0.00 2.57 -2.68 | 0.00 0.00 0.12 | 0.07 0.00 | 1.70 1.64", "Ca4 | 0.00 2.57 2.68 | 0.00 0.00 -0.12 | 0.07 0.00 | 1.70 1.64", "F9 | 4.09 1.20 -1.36 | 0.01 -0.01 -0.01 | 0.00 0.00 | -0.86 -0.86", "Ca5 | 0.00 5.24 0.00 | 0.00 -0.10 0.00 | 0.04 0.00 | 1.71 1.67", "F10 | -4.08 3.92 1.36 | -0.01 0.01 0.01 | 0.00 0.00 | -0.85 -0.86"]}, "curves_in_HSE06": {"columns": "x | Q in u½Å | the cell's energy in eV above its own minimum, of Y_Ca(0) | of Y_Ca(-1). Brackets mark a point that the curve leaves out, as one charge's electrons are changing their state there or before it, and a dash one that wasn't obtained.", "points": ["-2.19 | -5.29 | 2.718 | –", "-1.69 | -4.07 | 1.507 | (1.734)", "-0.91 | -2.18 | 0.516 | (0.929)", "-0.40 | -0.97 | 0.123 | (0.710)", "0.00 | 0.00 | 0.000 | (0.503)", "0.25 | 0.60 | 0.053 | 0.344", "0.50 | 1.21 | 0.219 | 0.181", "0.75 | 1.81 | 0.505 | 0.051", "1.00 | 2.41 | 0.917 | 0.000", "1.42 | 3.44 | 1.922 | 0.169", "1.79 | 4.32 | 3.114 | 0.613", "2.18 | 5.26 | 4.710 | 1.409", "2.58 | 6.23 | 6.737 | 2.609"]}, "host_crystal": {"primitive_cell_Å": ["2.7193 -2.7193 0.0000", "-2.7193 0.0000 -2.7193", "2.7193 2.7193 0.0000"], "supercell_matrix": [[-4, -3, -1], [-2, 2, 1], [-2, -3, -4]], "nearest_image_Å": 12.8, "means_over_directions_in_r²SCAN": {"optical_permittivity": 2.19, "static_permittivity": 7.24, "mean_longitudinal_optical_phonon_meV": 59}, "masses_of_one_band_and_valley_in_HSE06": {"electron": {"density_of_states": 0.55, "harmonic_mean": 0.55}, "hole": {"density_of_states": 3.4, "harmonic_mean": 1.9}}}, "notes_on_the_results": {"notes_with_values_in_HSE06_unless_they_name_another_method": ["Y_Ca(0) is never the lowest charge (a negative U), by at least 0.07 eV: +1 and -1 are equal at 8.80 eV from the valence band's edge.", "This Y_Ca(-1) lies 0.79 eV above the lowest that was found at that charge, and so is metastable. The level between the two charges' lowest states is at 8.73 eV from the valence band's edge.", "In HSE06, HISS and r²SCAN the level lies outside the gap, so one of the two charges would give up its carrier to a band."]}, "run_times": ["HSE06 relaxation and search for lower electronic states in our DFT code, 4 runs (120 atoms): 21 to 24 s each on one H100.", "HSE06 in our DFT code: both charges' relaxations, the points of both curves, and the searches for lower electronic states (120 atoms): 172 s on one H100.", "HSE06 relaxation of the perfect supercell, and band edges in the primitive cell, in our DFT code (120 atoms): 10 s on one H100.", "HSE06 electron–phonon couplings with the band edges in our DFT code (120 atoms): 66 s on one H100.", "DD-r²SCAN in our DFT code: both charges' relaxations, the points of both curves, and the searches for lower electronic states (120 atoms): 289 s on one H100.", "DD-r²SCAN relaxation of the perfect supercell, and band edges in the primitive cell, in our DFT code (120 atoms): 18 s on one H100.", "HISS in our DFT code: both charges' relaxations, the points of both curves, and the searches for lower electronic states (120 atoms): 255 s on one H100.", "HISS relaxation of the perfect supercell, and band edges in the primitive cell, in our DFT code (120 atoms): 21 s on one H100.", "r²SCAN in our DFT code: both charges' relaxations, the points of both curves, and the searches for lower electronic states (120 atoms): 783 s on 32 vCPUs (AMD EPYC 9755).", "r²SCAN relaxation of the perfect supercell, and band edges in the primitive cell, in our DFT code (120 atoms): 43 s on 32 vCPUs (Intel Xeon)."]}